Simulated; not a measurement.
{"formula": "CaSn5Se6", "space_group": "C2/m", "property": "phonon spectrum", "method": {"name": "harmonic phonons by finite displacements in r²SCAN+rVV10", "program": "Our DFT code for the forces and phonopy 4.13 for the dynamical matrices, with our own scripts for the force constants, their interpolation and the sums", "known_error": "In our tests of r²SCAN, 11 of 136 crystals with a measured structure had an imaginary mode, and in 7 crystals whose lowest mode was at 20i to 73i cm⁻¹, VASP's lay within 9 cm⁻¹ of it. Those tests had phonopy's usual interpolation, and not this one, which hasn't been tested against measurement. It's least sure for the softest sound waves, which it can make too stiff or too soft, above all in layers, chains or molecules."}, "notes": ["The force constants are from frozen waves at 6 distinct wavevectors, on a superlattice that is at least 14 Å across.", "The zone's boundary is listed only where a wave doubles the cell.", "A negative frequency is an imaginary one.", "Wavevectors q are in the reciprocal axes of the conventional cell. After ≡ comes the shortest equivalent one.", "The values leave out spin–orbit coupling."], "caution": "Some of these results are doubtful; see the notes after them.", "values": {"has_imaginary_modes": true, "most_imaginary_frequency_cm-1": -16, "most_imaginary_at": "Γ", "highest_frequency_cm-1": 201, "optical_frequencies_at_gamma_cm-1": [-16, 28, 34, 37, 53, 59, 60, 61, 64, 65, 69, 78, 82, 84, 87, 93, 94, 106, 107, 109, 115, 115, 124, 124, 124, 127, 130, 132, 136, 145, 179, 190, 190], "frequencies_at_zone_boundary_cm-1": {"q = (1, 0, 0) ≡ (0, 1, 0)": [13, 31, 37, 40, 41, 43, 51, 52, 57, 57, 60, 60, 64, 65, 81, 81, 84, 84, 90, 93, 100, 102, 110, 114, 119, 124, 124, 127, 131, 135, 139, 144, 161, 180, 190, 198], "q = (1/2, 1/2, 1/2)": [18, 30, 35, 35, 47, 50, 51, 53, 56, 56, 60, 61, 62, 68, 77, 80, 82, 82, 87, 98, 101, 106, 112, 112, 114, 124, 125, 127, 135, 135, 140, 143, 154, 182, 190, 196], "q = (0, 0, 1/2)": [40, 44, 45, 46, 48, 51, 58, 59, 62, 70, 71, 75, 78, 80, 81, 90, 90, 98, 100, 102, 102, 103, 108, 113, 114, 114, 114, 126, 128, 130, 132, 137, 165, 186, 189, 201], "q = (1/2, 1/2, 0)": [40, 46, 48, 50, 50, 55, 58, 59, 61, 63, 63, 69, 70, 83, 87, 89, 92, 97, 98, 101, 102, 104, 108, 109, 112, 114, 116, 125, 127, 130, 136, 142, 157, 188, 190, 195], "q = (1, 0, 1/2) ≡ (0, 1, 1/2)": [42, 47, 50, 50, 53, 55, 55, 57, 58, 62, 64, 64, 68, 85, 86, 89, 94, 94, 98, 98, 102, 104, 106, 110, 115, 115, 117, 123, 132, 134, 134, 141, 146, 189, 191, 192]}, "dispersion_cm-1": {"(ζ, 0, 0)": {"ζ = 0": [-16, 0, 0, 0, 28, 34, 37, 53, 59, 60, 61, 64, 65, 69, 78, 82, 84, 87, 93, 94, 106, 107, 109, 115, 115, 124, 124, 124, 127, 130, 132, 136, 145, 179, 190, 190], "ζ = 1/2*": [44, 46, 47, 48, 53, 53, 57, 58, 59, 69, 72, 75, 79, 81, 87, 87, 93, 94, 96, 97, 100, 103, 105, 110, 114, 114, 116, 120, 130, 131, 137, 142, 151, 188, 190, 194], "ζ = 1": [13, 31, 37, 40, 41, 43, 51, 52, 57, 57, 60, 60, 64, 65, 81, 81, 84, 84, 90, 93, 100, 102, 110, 114, 119, 124, 124, 127, 131, 135, 139, 144, 161, 180, 190, 198]}, "(0, ζ, 0)": {"ζ = 0": [-16, 0, 0, 0, 28, 34, 37, 53, 59, 60, 61, 64, 65, 69, 78, 82, 84, 87, 93, 94, 106, 107, 109, 115, 115, 124, 124, 124, 127, 130, 132, 136, 145, 179, 190, 190], "ζ = 1/2*": [21, 24, 31, 37, 46, 51, 55, 59, 59, 61, 63, 64, 67, 68, 73, 77, 80, 80, 82, 91, 105, 110, 111, 116, 120, 120, 121, 126, 126, 134, 134, 141, 153, 180, 190, 192], "ζ = 1": [13, 31, 37, 40, 41, 43, 51, 52, 57, 57, 60, 60, 64, 65, 81, 81, 84, 84, 90, 93, 100, 102, 110, 114, 119, 124, 124, 127, 131, 135, 139, 144, 161, 180, 190, 198]}, "(0, 0, ζ)": {"ζ = 0": [-16, 0, 0, 0, 28, 34, 37, 53, 59, 60, 61, 64, 65, 69, 78, 82, 84, 87, 93, 94, 106, 107, 109, 115, 115, 124, 124, 124, 127, 130, 132, 136, 145, 179, 190, 190], "ζ = 1/4*": [25, 26, 44, 53, 57, 57, 58, 58, 60, 61, 66, 66, 70, 73, 76, 80, 87, 94, 94, 101, 106, 107, 107, 111, 111, 118, 120, 120, 126, 128, 131, 134, 157, 183, 190, 196], "ζ = 1/2": [40, 44, 45, 46, 48, 51, 58, 59, 62, 70, 71, 75, 78, 80, 81, 90, 90, 98, 100, 102, 102, 103, 108, 113, 114, 114, 114, 126, 128, 130, 132, 137, 165, 186, 189, 201]}}, "density_of_states": {"bin_width_cm-1": 20, "percent_of_modes": [0, 4, 20, 17, 15, 18, 12, 5, 0, 8, 0], "percent_imaginary": "<0.1"}, "mean_frequency_cm-1": null, "zero_point_energy_meV_per_atom": null, "vibrational_entropy_J_per_K_mol_atoms": null, "isochoric_heat_capacity_J_per_K_mol_atoms": null}, "structure": {"cell": {"a": 7.338, "b": 12.709, "c": 7.345, "beta": 109.46}, "sites": [["Ca", "2a", 0, 0, 0], ["Sn", "2d", 0, 0.5, 0.5], ["Sn", "4g", 0, 0.3305, 0], ["Sn", "4h", 0, 0.1631, 0.5], ["Se", "4i", 0.2458, 0, 0.7501], ["Se", "8j", 0.2461, 0.1648, 0.2457]], "relaxed_in": "r²SCAN+rVV10", "starting_structure": "a calculated one from the Alexandria database"}, "ground_state": {"method": "r²SCAN+rVV10", "program": "our DFT code", "energy_above_hull_meV_per_atom": 54, "magnetic_order": "none"}, "notes_on_the_results": {"notes": ["For the interpolation, each force constant is shared among its pair's periodic images, with weights that fall as the seventh power of their distance, and the shares are then adjusted to meet Born and Huang's conditions of rotational invariance and zero stress. That leaves the modes at the superlattice's own wavevectors as they were calculated.", "No Born charges could be had, so the LO–TO splitting is left out near Γ, and the top of each band of modes may be too low. So may the highest frequency, and any gap between the bands may be too wide or not be real.", "There are imaginary modes at 1 of the 6 wavevectors that were calculated. The lowest calculated mode is 16i cm⁻¹ at Γ. It has 56% of its kinetic energy on Se and 43% on Sn. Se moves furthest. So the crystal would probably distort at 0 K, unless zero-point motion prevents it. Heat can make such a structure stable, which harmonic phonons can't show.", "The sums over the modes don't count as values, since they need every mode to be real. With every imaginary mode taken as a real one of the same size, the sums over the zone give a mean frequency of 96 cm⁻¹, a zero-point energy of 17.9 meV per atom, and at 298 K an entropy of 46.8 and a heat capacity of 24.4 J/(K·mol of atoms). The lowest gap in the spectrum runs from 165 to 179 cm⁻¹.", "The dispersion's lines are in the reciprocal axes of the conventional cell, and run from Γ up to the wave that doubles the primitive cell. A point with * is interpolated, which is least sure for the lowest branches, and can make a real mode imaginary, or an imaginary one real. Without the LO–TO splitting, its longitudinal modes may be too low at ζ = 0, and any interpolated point is less sure.", "The remaining notes are on the crystal's structure and ground state.", "In r²SCAN+rVV10, a gap as narrow as this crystal's is often half the real one, or less."]}, "run_times": {"this_property": ["Our DFT code, r²SCAN+rVV10 single point, 99 runs: from 15 s (12 atoms, 192 k-points) to 2.8 min (24 atoms, 96 k-points) on 16 vCPUs, summing to 2.0 h.", "phonopy, phonon spectrum and thermal properties from given force constants (12 atoms): 2 s on 4 vCPUs (AMD EPYC).", "phonopy, phonon spectrum and thermal properties from given force constants (12 atoms): 1 s on 1 vCPU (Intel Xeon).", "phonopy, phonon density of states from given force constants (12 atoms): 1 s on 1 vCPU (Intel Xeon).", "phonopy, phonon dispersion from given force constants (12 atoms): 1 s on 1 vCPU (Intel Xeon).", "Together these used 32 vCPU-hours."]}}